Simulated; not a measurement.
{"material": "amorphous In₂O₃", "nominal_atomic_percent": {"In": 40.0, "O": 60.0}, "how_its_cells_were_made": "The learned potential PET-MAD-S 1.6 cooled 6 melts of about 100 atoms (starting temperature 3200 to 3800 K) at 70 to 630 K/ps, with its pressure corrected to DFT's, to 45% of their starting temperature, and then to 300 K in a few ps. VASP, in r²SCAN+rVV10 without spin, then relaxed each glass's atoms and volume at 0 K. Springs kept the hot anions from pairing. So fast a quench leaves more disorder than a real glass has, and the composition may really crystallise or unmix.", "cell": "Number 6 of 6. One cell's values scatter about the glass's.", "atoms_in_the_cell": {"In": 40, "O": 60}, "structure": {"method": "A learned potential's quench, last relaxed in r²SCAN+rVV10 by our DFT code.", "cubic_cell_side_angstrom": 10.922, "positions_angstrom": {"In": [[3.34, 8.94, 6.3], [8.42, 2.42, 8.55], [1.28, 7.97, 8.65], [5.29, 4.99, 1.86], [10.45, 3.2, 6.03], [7.28, 5.66, 7.94], [7.35, 4.24, 4.96], [0.08, 3.47, 0.76], [10.74, 0.19, 10.69], [2.26, 6.03, 0.94], [1.5, 6.04, 6.03], [5.07, 9.66, 3.52], [10.61, 5.17, 8.73], [4.62, 3.61, 6.47], [5.32, 2.96, 9.95], [8.15, 10.85, 5.41], [10.18, 5.47, 3.39], [5.58, 1.74, 2.89], [7.46, 7.19, 3.12], [2.99, 1.75, 0.99], [3.18, 9.41, 0.87], [0.27, 0.27, 7.05], [4.56, 6.43, 4.93], [8.28, 4.98, 0.08], [10.24, 7.87, 0.38], [1.65, 8.29, 3.4], [2.96, 10.64, 9.06], [6.15, 8.57, 7.6], [7.03, 10.85, 10.74], [9.49, 7.65, 5.81], [3.75, 6.15, 9.1], [2.41, 4.03, 3.69], [8.53, 2.33, 2.51], [5.66, 0.85, 7.22], [9.27, 9.52, 2.81], [3.01, 1.24, 4.95], [5.94, 7.88, 0.11], [0.31, 0.97, 3.36], [2.25, 2.81, 8.79], [8.89, 9.48, 8.49]], "O": [[5.3, 8.3, 5.61], [0.17, 7.14, 4.51], [9.2, 4.22, 1.75], [0.66, 4.49, 4.8], [5.08, 9.79, 10.88], [0.91, 1.44, 5.39], [5.99, 5.86, 3.64], [1.97, 2.13, 2.9], [7.3, 9.01, 9.74], [1.82, 0.04, 0.45], [6.0, 5.28, 6.3], [1.76, 9.73, 7.41], [2.72, 7.44, 4.94], [0.37, 9.87, 3.3], [6.15, 0.32, 4.51], [3.22, 10.2, 4.66], [9.19, 3.34, 4.36], [6.54, 2.63, 6.51], [9.38, 9.79, 0.81], [7.03, 4.17, 9.51], [6.87, 6.17, 1.03], [5.73, 6.92, 8.85], [4.56, 10.03, 7.74], [1.53, 6.04, 9.79], [4.15, 0.39, 2.21], [3.25, 4.89, 5.59], [8.94, 4.35, 7.41], [9.44, 6.4, 10.03], [9.39, 7.26, 2.22], [6.75, 3.42, 3.09], [1.07, 1.0, 8.87], [1.26, 7.85, 1.3], [9.13, 0.6, 3.7], [9.77, 3.57, 9.96], [4.24, 6.3, 0.21], [8.26, 8.85, 4.48], [4.77, 3.13, 1.04], [2.84, 8.7, 9.83], [0.87, 4.91, 2.08], [2.89, 7.08, 7.48], [3.43, 5.46, 2.67], [7.12, 1.25, 1.39], [4.22, 2.79, 4.31], [9.43, 1.53, 6.86], [0.0, 6.79, 7.33], [3.72, 1.52, 9.83], [6.51, 1.45, 9.15], [10.39, 1.61, 1.46], [3.64, 8.41, 2.56], [9.83, 9.68, 6.58], [3.64, 1.75, 6.97], [8.06, 7.56, 7.39], [4.06, 4.09, 8.59], [1.95, 3.32, 10.86], [9.0, 0.53, 9.55], [0.95, 3.92, 7.56], [8.53, 6.02, 4.65], [10.69, 9.09, 9.56], [6.53, 8.78, 2.17], [7.24, 10.37, 7.2]]}}, "density": {"method": "The volume that VASP's r²SCAN+rVV10 gave after the learned potential's quench.", "known_error": "It was 4% from the measured density (root mean square) in 45 oxide glasses and dense films.", "g_per_cm3": 7.08}, "thermal_conductivity": {"method": "Calculated by the harmonic theory of Allen and Feldman, in r²SCAN+rVV10 without spin, by our plane-wave PAW DFT code. That relaxed the cell's atoms again at its volume, to 0.003 eV/Å, and found its force constants by perturbation theory, at 500 eV and Γ. They were interpolated to 4×4×4 wavevectors, with the long-ranged forces of the Born charges. A mode's diffusivity sums its couplings to the others by the heat flux, and we gave that sum's delta function a Gaussian's standard deviation of 1 meV, which is four spacings of the lower half of the modes. The modes have Bose–Einstein statistics, and the structure is frozen at every temperature. Anharmonicity, the long free paths of sound waves, any electrons' heat and a film's interfaces are left out.", "known_error": "It usually reads low, and it failed its check on films. For about 55 bulk oxide glasses at room temperature, it gave a median 0.8 of the measured value, and 0.65 to 1.1 for eight in ten. About a quarter of those were measured as diffusivities, which we multiplied by our own heat capacities. For 19 oxide and nitride films the median was 0.8 too, but that range was 0.5 to 1.6, and it predicted the changes between one laboratory's films no better than assuming none. In–Zn and In–Ga–Zn oxides read 0.45 to 0.75, and no oxide of Hf or Zr could be checked. Other temperatures are nearly unchecked, and the cold values can be much lower still, as Si₃N₄'s was at 100 K.", "cautions": ["Some of these results are doubtful; see the notes after them."], "at_300_k_w_per_m_k": 0.848, "along_x_y_and_z_at_300_k_w_per_m_k": [0.89, 0.848, 0.806], "by_temperature_w_per_m_k": {"100 K": 0.467, "150 K": 0.62, "200 K": 0.727, "250 K": 0.799, "300 K": 0.848, "400 K": 0.906, "500 K": 0.936, "600 K": 0.954}, "notes_on_the_results": {"cautions": ["In this cell, some interpolated modes away from Γ are imaginary, and are left out."]}}, "dielectric_response": {"method": "Perturbation theory in r²SCAN+rVV10 by our DFT code, on a shifted 2×2×2 mesh, with the ions' part from the harmonic modes at Γ. One soft mode can dominate that part in a cell.", "known_error": "These weren't themselves checked against measurements. In 356 oxide cells both constants were a median 2% above those of a method in VASP, whose static constant erred by about 25% against measured oxides. That one was 1.6 to 1.8 times too high for five of nine films with much La or Zr, and only 0.4 to 0.6 of the four highest measured constants, those of Nb₂O₅, SrTa₂O₆, LaLuO₃ and a bismuth borate.", "electronic_dielectric_constant": 4.65, "static_dielectric_constant": 19.9, "mean_born_charges_e": {"In": 3.29, "O": -2.19}}, "notes_on_the_results": {"remarks": ["3 of the 6 melts showed Bragg peaks at first, and ended amorphous only when cooled again, faster."]}, "run_times": ["r²SCAN+rVV10 relaxation, perturbation theory with a field and Allen–Feldman sums in our DFT code (100 atoms): 670 s on 16 vCPUs (AMD EPYC)."]}